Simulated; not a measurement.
{"formula": "Sr6NiIn2", "space_group": "P2_1/c", "property": "electric field gradients and quadrupole couplings", "method": {"name": "r²SCAN", "program": "our DFT code", "known_error": "These runs use our DFT code's usual PAW data, as the ground state did."}, "notes": ["The gradients are for atoms at rest. Vzz is the tensor's principal value of largest size. A coupling is the size of eQVzz/h, for the isotope's tabulated quadrupole moment Q (Stone, IAEA, INDC(NDS)-0833, 2021). A site's number counts its element's sites in the structure's order.", "Spin–orbit coupling is left out, which can move the gradients at and beside In. In our tests it moved some heavy elements' by next to nothing, and Bi's in Bi₂Se₃ by over half.", "The gradients are those of the magnetic state, whose order, uneven filling of the orbitals or slight distortion can give a site a gradient or an asymmetry that the structure's symmetry forbids. Where it makes a site's atoms differ, the largest is given. An NQR line leaves out the hyperfine field of that order, which would split it."], "caution": "Some of these results are doubtful; see the notes after them.", "values": {"sites": {"Sr1": {"Vzz_1e21_V_per_m2": 3.96, "asymmetry": 0.79, "isotope": "87Sr", "quadrupole_coupling_size_MHz": 29.2, "highest_NQR_line_MHz": 4.62}, "Sr2": {"Vzz_1e21_V_per_m2": 6.63, "asymmetry": 0.44, "isotope": "87Sr", "quadrupole_coupling_size_MHz": 48.9, "highest_NQR_line_MHz": 8.03}, "Sr3": {"Vzz_1e21_V_per_m2": 1.56, "asymmetry": 0.66, "isotope": "87Sr", "quadrupole_coupling_size_MHz": 11.5, "highest_NQR_line_MHz": 1.84}, "Ni": {"Vzz_1e21_V_per_m2": 2.38, "asymmetry": 0.73, "isotope": "61Ni", "quadrupole_coupling_size_MHz": 9.33, "highest_NQR_line_MHz": 5.06}, "In": {"Vzz_1e21_V_per_m2": -8.1, "asymmetry": 0.95, "Vzz_axis": "at 26° to its shortest bond (to Sr)", "isotope": "115In", "quadrupole_coupling_size_MHz": 151, "highest_NQR_line_MHz": 23.3}}}, "structure": {"cell": {"a": 7.334, "b": 10.444, "c": 10.788, "beta": 121.72}, "sites": [["Sr", "4e", 0.1747, 0.0424, 0.3102], ["Sr", "4e", 0.2024, 0.7405, 0.0685], ["Sr", "4e", 0.3644, 0.1301, 0.036], ["Ni", "2a", 0, 0, 0], ["In", "4e", 0.2992, 0.0906, 0.6874]], "relaxed_in": "r²SCAN", "starting_structure": "a calculated one from the Alexandria database"}, "ground_state": {"method": "r²SCAN", "program": "our DFT code", "energy_above_hull_meV_per_atom": 115, "magnetic_order": "ferromagnetic", "kind_of_order_is_decided_in_this_method": false}, "notes_on_the_results": {"notes": ["The gradient at Ni is less sure than the known error says. In our repeats of gradients over 0.3 × 10²¹ V/m² that passed our other checks, our DFT code's and VASP's sizes differed by over a quarter at 17 of 48 sites of Ni, against 4% of the sites of most other elements.", "At Sr1, Sr2, Sr3 and Ni, a coarser mesh of k-points may change the gradient by up to a quarter, or by 0.04 × 10²¹ V/m² where it is small.", "Where the asymmetry is near 1, Vzz's sign and axis say little.", "The remaining notes are on the crystal's structure and ground state.", "The magnetic order is undecided, since no order with opposed spins was tried. DFT often gives a metal weak moments that the real one lacks, so this one's may not be real."]}, "run_times": {"this_property": ["Our DFT code, r²SCAN single point with electric field gradients (18 atoms, 252 k-points, spin-polarised): 9.1 min on 16 vCPUs (Intel Xeon).", "Our DFT code, r²SCAN single point with electric field gradients on a coarser k-mesh as a check (18 atoms, 126 k-points, spin-polarised): 2.5 min on 16 vCPUs (Intel Xeon).", "Together these used 3.1 vCPU-hours."]}}